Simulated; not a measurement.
{"formula": "LaRh2IrGa4", "space_group": "R-3m", "property": "orbital make-up of the electronic states", "method": {"name": "r²SCAN, with Löwdin's projections of the states", "program": "our DFT code", "known_error": "In our tests on 61 crystals, our DFT code and VASP agreed within 0.05 eV on a centre and 1 point on a share nine times in ten, but another choice of orbitals often changes a share by 10 to 60% of itself, and typically moves a centre by 0.1 eV, or by 0.3 for an early metal's d and 0.7 for a metal's p."}, "notes": ["Our DFT code projects the states on free atoms' orbitals, made orthogonal by Löwdin's method, and our own script averages over energy, so counts and shares are approximate.", "A shell's centre is the mean energy of the middle 80% of its filled states, over all its element's atoms, and its marks are the means around their 10% and 90% points. Its count includes its share of the bonds, so a formally empty shell has one too.", "Energies are from the Fermi level, and states are counted down to −12 eV, or −17 for La 5d, Ga 4s and Ga 4p. A shell may have gaps between its marks, so its centre is a mean and needn't be a level. Weight in a distant band can pull a mark far out, and the centre too.", "Densities of states are of both spins, and are converged to about 5%, except beside narrow peaks and in dips. Those at the Fermi level are averaged over about 0.1 eV, so beside a steep edge they take in its tail.", "The rest of the states lies in shells that aren't named, such as most elements' outer s, or in no orbital, as between the atoms. Most metals' empty p shells aren't projected on, so their neighbours' counts and shares take in part of that weight.", "The d shell of La is wide enough to take in part of the neighbours' states, so its weight in the filled states and at the Fermi level can be too high.", "The f shell of La is empty in the free atom, so its count is mixed in from other states, and its weight in the filled states and at the Fermi level depends much on the projection.", "These states are calculated without spin–orbit coupling, which would split Ir 5d."], "structure": {"cell": {"a": 4.222, "c": 27.056}, "sites": [["La", "3a", 0, 0, 0], ["Rh", "6c", 0, 0, 0.2308], ["Ir", "3b", 0, 0, 0.5], ["Ga", "6c", 0, 0, 0.1325], ["Ga", "6c", 0, 0, 0.4053]], "relaxed_in": "r²SCAN", "starting_structure": "a calculated one from the Alexandria database"}, "values": {"filled_shells": {"La 5d": {"electrons_per_atom": 2.1, "centre_eV": -1.94, "lower_mark_eV": -6.0, "upper_mark_eV": -0.4}, "La 4f": {"electrons_per_atom": 0.1, "centre_eV": -1.53, "lower_mark_eV": -4.4, "upper_mark_eV": -0.2}, "Rh 4d": {"electrons_per_atom": 8.4, "centre_eV": -2.61, "lower_mark_eV": -5.0, "upper_mark_eV": -1.1}, "Ir 5d": {"electrons_per_atom": 8.1, "centre_eV": -3.19, "lower_mark_eV": -6.1, "upper_mark_eV": -1.2}, "Ga 4s": {"electrons_per_atom": 1.1, "centre_eV": -7.11, "lower_mark_eV": -9.7, "upper_mark_eV": -2.9}, "Ga 4p": {"electrons_per_atom": 2.0, "centre_eV": -3.69, "lower_mark_eV": -8.1, "upper_mark_eV": -0.8}}, "states_at_the_fermi_level_per_eV_per_atom": 0.3, "mean_states_per_eV_per_atom_in_ranges_from_the_fermi_level": {"−1.5 to 0 eV": 0.58, "−0.3 to 0 eV": 0.34, "0 to 0.3 eV": 0.37, "0 to 1.5 eV": 0.42}, "shares_at_the_fermi_level_percent": {"Ga 4p": 31, "Rh 4d": 26, "La 5d": 20, "Ir 5d": 12, "La 4f": 3, "Ga 4s": 2, "the rest": 6}, "states_at_the_fermi_level_per_eV_per_atom_of_its_element": {"La 5d": 0.48, "La 4f": 0.071, "Rh 4d": 0.31, "Ir 5d": 0.28, "Ga 4s": 0.012, "Ga 4p": 0.19}}, "ground_state": {"method": "r²SCAN", "program": "our DFT code", "energy_above_hull_meV_per_atom": 96, "magnetic_order": "none"}, "notes_on_the_results": {"notes": ["Within 1.5 eV of the Fermi level the density of states, per eV and atom and averaged over about 0.1 eV, is highest (0.95) at the lower end of that range. Within 1.5 eV of the Fermi level it is lowest (0.26) at +1.00 eV."]}, "run_times": {"this_property": ["Our DFT code, r²SCAN single point with density of states (8 atoms, 10×10×10 k-mesh, 18×18×18 k-mesh for the density of states): 22 s on 16 vCPUs (AMD EPYC)."]}}